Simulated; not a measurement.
{"formula": "Ni3Cu2", "space_group": "R-3m", "property": "optical response and colour of a metal", "method": {"name": "r²SCAN", "program": "dft", "known_error": "In our tests on 21 metals, its reflectance near 633 nm missed the measured one by 4 percentage points in the median, but by 19 to 28 in copper, TiN and AuAl₂, and in an earlier test by 38 in VN."}, "notes": ["The spectrum is that of independent particles, without local fields or spin–orbit coupling. The free electrons' damping isn't calculated, but taken as 0.1 eV. The transitions between bands are smeared by 0.1 eV, and their lifetimes, which would smooth peaks and dips, are left out.", "A reflectance is a flat surface's at normal incidence, and the colour is that of its mirror reflection in daylight. They and ε are means over polarisations. The film is free-standing and has that mean ε, and the sunlight is AM1.5G. The sphere is far smaller than the wavelength, and a value for a range is a mean over photon energy.", "r²SCAN puts the filled d bands of Cu too high, so any transitions from them begin too low, in a true metal by some tenths of an eV. These are the figures of the magnetic order that is given, and can change much with that order. The plasma energy and colour can be far off if the moments are false.", "The lowest plasmon is taken as the first energy at which ε₁ rises through zero with an ε₂ under 2, or under 5 if that zero is sharp. The strongest peak of energy loss can lie far higher. Over 8 eV ε₁ often grazes zero, so the plasmon can be many eV wide, and another zero could have counted. Its energy hasn't been tested against measurement.", "The remaining notes are on the crystal's structure and ground state.", "r²SCAN can give a metal moments that are too large, or that the real one lacks, and can choose the wrong order."], "caution": "The crystal's structure or ground state is in some doubt; see the notes after the results.", "structure": {"cell": {"a": 2.477, "c": 30.571}, "sites": [["Ni", "3a", 0, 0, 0], ["Ni", "6c", 0, 0, 0.199], ["Cu", "6c", 0, 0, 0.4002]], "relaxed_in": "r²SCAN", "starting_structure": "a calculated one from the Alexandria database"}, "values": {"unscreened_plasma_energy_of_free_electrons_eV": 6.45, "least_unscreened_plasma_energy_over_polarisations_eV": 5.99, "polarisation_of_plasmon_and_onset": "across c", "lowest_plasmon_eV": 10.98, "interband_onset_eV": null, "reflectance_percent": {"450 nm": 60, "550 nm": 65, "633 nm": 68, "650 nm": 68}, "permittivity_at_633_nm": {"ε1": -12, "ε2": 19}, "interband_ε2": {"0.5 eV": 64, "0.75 eV": 41, "1 eV": 30, "1.25 eV": 27, "1.5 eV": 23, "2 eV": 18, "3 eV": 10, "5 eV": 4.2}, "plasmonic_quality_−ε1/ε2_at_633_nm": 0.64, "colour_CIELAB": {"L*": 85, "a*": 1, "b*": 4, "C*": 4}, "sunlight_absorbed_by_an_opaque_piece_percent": 29, "daylight_through_a_10_nm_film_percent": 24, "width_of_hyperbolic_range_eV": 0.0, "absorption_of_a_small_sphere_in_water_um2_per_um3": {"400 to 700 nm": 17, "700 to 1350 nm": 3.9}, "mean_interband_ε2_from_800_to_2500_nm": 34}, "ground_state": {"method": "r²SCAN", "program": "dft", "energy_above_hull_meV_per_atom": 39, "magnetic_order": "ferromagnetic", "kind_of_order_is_decided_in_this_method": false}, "notes_on_the_results": {"notes": ["The free electrons' plasma energy is 6.45 eV (6.7 across c and 6.0 along c). The plasmon is given for light polarised across c, where the crystal conducts best. That polarisation's ε₁ first rises through zero at 4.93 eV, but with an ε₂ of 4.1 that is too damped to count as a plasmon. With such a loss a zero counts only if its width is under a fifth of its energy, and this one's width is 1.00 eV. The lowest zero that is sharp, or has little loss, is the plasmon at 10.98 eV.", "Up to 8 eV, the mean ε₂ of the transitions between bands has a local peak of 7.5 at 5.8 eV. For light polarised across c, the ε₂ of the transitions between bands is already over 1 at 0.3 eV, the lowest energy that is looked at, so no onset is given. A clear window, in which it stays under 1 just above the plasmon, is looked for only where the plasmon lies under 5 eV.", "Between 0.5 and 5 eV, a small sphere of it in water absorbs with its most prominent peak at 4.56 eV, where its cross-section for each volume is 96 μm² per μm³ and ε is −2.0 + 4.5i for the polarisation that absorbs most. The sphere's plasmon needs ε₁ near −3.5 and a small ε₂.", "From 5.32 eV to 5.46 eV, ε₁ is negative for one polarisation and positive for another, and that is the widest of several such stretches. But to count as hyperbolic it has to be larger in size than ε₂ in both, and no such range is 0.05 eV wide. Within that stretch it comes nearest at 5.36 eV, where ε is −0.17 + 6.4i across c and 0.72 + 6.3i along c.", "The remaining notes are on the crystal's structure and ground state.", "Another structure of this formula, one from Alexandria in space group R-3m too but with its atoms arranged differently, lies 19 meV per atom below the crystal.", "The magnetic order is undecided, since the lowest states are too close to rank with confidence."]}, "run_times": {"this_property": ["r²SCAN single point with independent-particle optics (5 atoms, 1,600 k-points, 84 bands, k·p interpolation between the k-points, spin-polarised): 3.1 min on 4 vCPUs (AMD EPYC)."]}}